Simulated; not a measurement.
{"formula": "Mo6AlGe", "space_group": "Pm-3", "property": "phonon-limited electrical resistivity", "method": {"name": "Harmonic phonons and their coupling to the electrons by linear response in r²SCAN, without spin–orbit coupling, and then the Boltzmann equation, whose result our own script scales to the converged plasma energy", "program": "dft", "known_error": "In our tests it gave 0.35 to 1.6 times the measured resistivities of 37 compounds, and typically 0.85 times."}, "notes": ["The mesh of phonons stands for a supercell 15 Å wide. The electrons' smearing of 0.4 eV, with which the phonons were calculated, can hide a weak charge-density wave. For the sums over the Fermi surface, the phonons and their coupling were interpolated onto a much denser mesh.", "The wire is a square one along an edge of the cubic cell, whose walls scatter every electron diffusely. Wires in other directions may differ: in our two tests on cubic metals, they gave up to 7% more in NiAl, and about twice as much in ReO₃.", "In our tests on 20 superconductors, λ in r²SCAN was typically 1.5 times the value inferred from experiment."], "caution": "Some of these results are doubtful; see the notes after them.", "values": {"resistivity_300K_microohm_cm": 19, "resistivity_rise_300K_percent_per_K": 0.38, "resistivity_77K_microohm_cm": 2.1, "resistivity_of_8nm_wire_along_best_of_three_axes_300K_microohm_cm": 35, "current_weighted_mean_free_path_300K_nm": 5.8, "drude_lifetime_300K_fs": 9.8, "electronic_thermal_conductivity_by_wiedemann_franz_300K_W_per_m_K": 38, "plasma_energy_eV": 5.1, "root_mean_square_fermi_speed_1e6_m_per_s": 0.53, "states_of_both_spins_at_fermi_level_per_eV_per_atom": 0.52, "electron_phonon_coupling_lambda": 0.48, "transport_electron_phonon_coupling": 0.47, "phonon_energy_below_which_half_of_the_transport_coupling_lies_meV": 23, "phonon_energy_below_which_half_of_the_resistivity_at_77K_lies_meV": 21}, "structure": {"cell": {"a": 4.941}, "sites": [["Mo", "6f", 0.2501, 0, 0.5], ["Al", "1a", 0, 0, 0], ["Ge", "1b", 0.5, 0.5, 0.5]], "relaxed_in": "r²SCAN", "starting_structure": "a calculated one, made by putting other elements into a structure from the Materials Project or the Crystallography Open Database and relaxing it with the learned potential PET-OMat"}, "ground_state": {"method": "r²SCAN", "program": "dft", "energy_above_hull_meV_per_atom": 0, "magnetic_order": "none"}, "notes_on_the_results": {"notes": ["In μΩ cm, the resistivity is 1207 times the transport coupling, λ_tr, over the square of the plasma energy in eV, times 0.93 for how fully 300 K excites the phonons, and times 0.94 for the rest: the current favours the states that scatter least, and the bands change within kT of the Fermi level. The rise with temperature and the value at 77 K are by Ziman's formula, which at 77 K lay 10 to 80% above the full Boltzmann equation in our tests.", "The mean free path isn't scaled to the converged plasma energy, and its convergence with the mesh for the Fermi surface wasn't checked. With an eighth of the points on the mesh for the Fermi surface, the resistivity comes out within 1%, and the wire's differs by 1%. The full mesh's density of states is within 3% of the converged one. The phonons' own mesh wasn't refined. The phonons were calculated directly at none of the wavevectors that would double the primitive cell, so an instability there could be missed."]}, "run_times": {"this_property": ["r²SCAN single point, 2 runs (8 atoms): 4 s (5×5×5 k-mesh) and 6 s (686 k-points) on 4 vCPUs (AMD EPYC).", "r²SCAN relaxation (8 atoms, 432 k-points, 2 steps): 5 s on 4 vCPUs (AMD EPYC).", "r²SCAN DFPT electron–phonon coupling with its ground state, Boltzmann resistivity and Eliashberg equations (8 atoms, 6×6×6 k-mesh, 3×3×3 q-mesh, 18×18×18 fine k- and q-mesh): 7.8 min on 60 vCPUs (AMD EPYC).", "Together these used 7.8 vCPU-hours."]}}